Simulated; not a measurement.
{"property": "XPS core-level shifts at a defect", "host": "bulk 2H-WS₂", "formula": "WS2", "space_group": "P6_3/mmc", "defect": "Cl on a site of S", "symbol": "Cl_S(+1)", "charge": 1, "series": ["Core-level shifts of the host's atoms around a guest on a site of S in bulk 2H-WS₂"], "method": "Every value is calculated by DFT, and not measured, in the plane-wave PAW program VASP 6.6.1. The cell has 120 sites, on the measured lattice (Schutte et al., Journal of Solid State Chemistry, 1987, doi:10.1016/0022-4596(87)90057-0), with one mean-value k-point, a cutoff of 320 eV and the PAW files Cl_GW, S_GW and W_sv. The start is the lowest state of this charge in an earlier search of many sites, shapes and spins, in r²SCAN and HSE06. Its relaxation is in the meta-GGA r²SCAN, as a closed shell. That state's bonds, charges and core levels are used to choose at most three atoms, within 5.5 Å of the defect. On that structure, r²SCAN, the screened hybrid HSE06 and the GGA PBEsol give each one's binding energy as the difference of two total energies (ΔSCF), without and with a whole core hole. Its electron leaves the cell, the valence electrons relax, and the atoms and the other core electrons are held. The hole has no spin, and there is no spin–orbit coupling. Such an energy holds a constant of the PAW file, so only its shift is given, from a reference in the same supercell. Our own code aligns each cell with the perfect one by its far atoms' core levels, and takes out the potential of a charged defect's images, as Kumagai and Oba's point charges (Phys. Rev. B 89, 195205) in the crystal's calculated static permittivity. Bader charges are from critic2, with the smooth valence density summed in the whole density's basins, so they can differ from all-electron ones. The warm-ups start from neutral atoms' density, which in a charged cell draws a harmless warning from VASP's mixer (BRMIX).", "definitions": "A positive shift is to a higher binding energy. It's that between two peaks of one sample, with one Fermi level, in the limit of few defects. A defect that moves the Fermi level also moves all the peaks together, which isn't counted. A charged defect's own potential is counted, with no screening by free carriers or by a nearby defect of the other sign. The initial-state part is from the Kohn–Sham core level in the ground state, and the screening part is the rest, which is negative where the electrons screen the hole better than at the reference. The final state is the one that an SCF with a closed shell reached, and there are no satellites, widths or intensities. Few atoms lie beside a dilute defect, so a shift doesn't show that its peak could be seen. A small v is a vacancy.", "lab_check": "This method missed its lab check, whose mark was a mean miss of 25%. On 36 shifts of a host's atom with one or two known bonds changed, r²SCAN's mean miss was 0.63 eV, or 56% of the measured shifts' mean size (59% in HSE06 and 52% in PBEsol). Of the 34 that were measured at 0.3 eV or more, it gave 33 the right sign and 1 almost no shift, but it gave the smaller shift of Si–H in silicon the wrong sign. All are lines of O, C, Si, Ge or As, so no metal's line was checked, and none was measured at a lone defect in a bulk crystal. They are of the same bond at a surface, at an interface or in a film, where its strain, screening and charge differ. Our shift was too large in 13 of the 14 where our defect was charged (mostly O–H), and too small in 15 of the 22 where it was neutral. On 6 shifts between two forms of a guest, mostly in heavily doped or implanted samples, r²SCAN's mean miss was 2.55 eV (89%), with every sign right. Most of that miss is from two shifts in SiO₂ between forms of opposite charge, which it made about 2.5 times too large.", "known_error": "In our tests in r²SCAN, a cell about twice as large moved 35 shifts at 16 charged defects by a mean 0.02 eV (1.5% of their mean size) and at most 0.08, and 12 shifts at 6 neutral ones by a mean 0.04 eV (6%) and at most 0.15, at a deep defect in silicon. A cutoff of 600 eV with harder PAW files for the light elements moved 20 shifts by a mean 0.01 eV (0.7%). Like atoms' core levels in the perfect cells differ by up to 0.04 eV, and mostly by under 0.01, so a shift of under 0.1 eV means little. Searching 61 defects again, with three times the random moves, found a lower state at 7 of their 183 stable charges (4%).", "notes": ["Cl's own line isn't given, as this defect is the reference for Cl's other forms in this crystal.", "In our tests on a few gas molecules, the frozen core of this PAW file for S made S 2p shifts about 6% larger than all-electron ΔSCF's in PySCF."], "lines": [{"line": "W 4f", "atom": "W2", "which": "the W whose bonds the defect changes most, or one of several such, which is on or near a site of its own, 2.5 Å from the nearest part of the defect", "neighbours_in_r²SCAN": "5 S at 2.39 to 2.40 Å and 1 Cl at 2.47 Å", "Bader_charge_in_r²SCAN_e": 1.35, "against": "the line of W in the perfect crystal", "shift_eV": {"r²SCAN": 0.67, "HSE06": 0.7, "PBEsol": 0.65}, "agreement_between_methods": "The three methods agree on the sign. They span 0.05 eV, or 7% of their mean size.", "parts_in_r²SCAN_eV": {"initial_state": 0.71, "screening": -0.04}, "alignment_and_images_included_in_r²SCAN_eV": 0.28, "reference_sites_in_r²SCAN": [{"neighbours": "6 S at 2.40 Å", "Bader_charge_e": 1.36}]}, {"line": "S 2p", "atom": "S10", "which": "of the S at and around the defect, the one with the largest initial-state shift, which is on or near a site of its own, 3.2 Å from the nearest part of the defect", "neighbours_in_r²SCAN": "3 W at 2.40 Å", "Bader_charge_in_r²SCAN_e": -0.67, "against": "the line of S in the perfect crystal", "shift_eV": {"r²SCAN": 0.54, "HSE06": 0.55, "PBEsol": 0.51}, "agreement_between_methods": "The three methods agree on the sign. They span 0.04 eV, or 8% of their mean size.", "parts_in_r²SCAN_eV": {"initial_state": 0.53, "screening": 0.01}, "alignment_and_images_included_in_r²SCAN_eV": 0.29, "reference_sites_in_r²SCAN": [{"neighbours": "3 W at 2.40 Å", "Bader_charge_e": -0.68}]}], "structure_in_r²SCAN": {"shape": "One Cl lies on a 3-fold site of S, with 3 W at 2.47 Å and 7 S at 3.16 to 3.17 Å.", "largest_force_eV_per_Å": 0.02, "triplet_above_the_closed_shell_at_this_structure_and_k_point_eV": 1.3, "nearest_and_most_shifted_atoms": {"columns": "atom, x, y and z (Å from the defect's middle), Bader charge (e), and initial-state shift (eV; S 2p and W 4f) from its own site in the perfect crystal, or for one of the defect's own atoms from its reference", "rows": ["Cl1 0.000 0.000 0.000 -0.51 –", "W2 0.000 1.846 -1.636 +1.35 +0.71", "W3 1.599 -0.923 -1.636 +1.35 +0.71", "W4 -1.599 -0.923 -1.636 +1.35 +0.71", "S5 -1.580 2.740 -0.068 -0.67 +0.46", "S6 1.583 -2.739 -0.068 -0.67 +0.46", "S7 1.581 2.740 -0.068 -0.67 +0.46", "S8 -3.164 -0.001 -0.069 -0.67 +0.46", "S9 3.164 -0.002 -0.068 -0.67 +0.46", "S10 0.000 0.000 -3.165 -0.67 +0.53", "S11 -1.584 -2.740 -0.070 -0.67 +0.46", "S12 1.570 -0.910 2.960 -0.69 +0.21", "S13 -0.007 1.822 2.960 -0.69 +0.21", "S14 -1.583 -0.910 2.960 -0.69 +0.21", "W15 3.142 1.814 -1.639 +1.36 +0.43", "W16 -3.142 1.815 -1.640 +1.36 +0.43", "S17 1.565 2.733 -3.207 -0.65 +0.49", "S18 3.150 -0.012 -3.207 -0.65 +0.49", "S19 -1.564 2.734 -3.207 -0.65 +0.50", "S20 1.586 -2.722 -3.207 -0.65 +0.50"]}, "primitive_cell_Å": ["3.1530 0.0000 0.0000", "-1.5765 2.7306 0.0000", "0.0000 0.0000 12.3230"], "supercell_matrix": [[0, -4, 0], [1, 0, 1], [-5, -3, 0]], "nearest_image_Å": 12.6}, "run_times": ["r²SCAN relaxation in VASP, with core levels and a triplet's single point (120 atoms): 457 s on 16 vCPUs (AMD EPYC).", "r²SCAN relaxation of the perfect cell in VASP, with core levels (120 atoms): 368 s on 16 vCPUs (AMD EPYC).", "r²SCAN single point in VASP, and its Bader charges in critic2, 2 runs (120 atoms): 146 to 162 s each on 16 vCPUs (AMD EPYC).", "r²SCAN single points without a core hole and with each, in VASP, from a semilocal warm-up, 3 runs (120 atoms): 343 to 639 s each on 16 vCPUs (AMD EPYC, Intel Xeon).", "HSE06 single point without a core hole, in VASP, from a semilocal warm-up, 2 runs (120 atoms): 831 to 841 s each on 16 vCPUs (AMD EPYC).", "HSE06 single point with a core hole, in VASP, from a semilocal warm-up, 4 runs (120 atoms): 693 to 957 s each on 16 vCPUs (AMD EPYC, Intel Xeon).", "PBEsol single points without a core hole and with each, in VASP, from a semilocal warm-up, 3 runs (120 atoms): 160 to 298 s each on 16 vCPUs (AMD EPYC, Intel Xeon).", "PBEsol single point without a core hole, in VASP, from a semilocal warm-up (120 atoms): 90 s on 16 vCPUs (Intel Xeon)."]}